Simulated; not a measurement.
{"formula": "BaAl4Se7", "space_group": "Pc", "property": "relaxed structure and ground state", "method": {"name": "optB88-vdW", "program": "VASP 6.6.1", "in_general": "The crystal is relaxed with density functional theory in VASP, a plane-wave PAW code, using optB88-vdW, a nonlocal van der Waals functional, with spin. DFT starts from a learned potential's guess (PET-MAD or PET-OMat) where that lies near the starting structure, and from the starting structure too where the guess goes far. A few collinear magnetic orders are tried wherever a moment survives, and the relaxation keeps the starting symmetry unless such an order lowers it. All this is at 0 K, for perfectly ordered crystals, without zero-point energy, spin–orbit coupling or a Hubbard U. VASP gives the energies, forces and stresses, and our own optimiser moves the atoms and the cell, with the stress corrected for the finite cutoff."}, "structure": {"cell": {"a": 7.7, "b": 6.571, "c": 14.788, "beta": 121.21}, "sites": [["Ba", "2a", 0, 0.1486, 0], ["Al", "2a", 0.0745, 0.3434, 0.3204], ["Al", "2a", 0.3295, 0.1361, 0.8216], ["Al", "2a", 0.5585, 0.3348, 0.3055], ["Al", "2a", 0.5675, 0.4902, 0.0457], ["Se", "2a", 0.0012, -0.0036, 0.2705], ["Se", "2a", 0.2404, 0.3952, 0.5051], ["Se", "2a", 0.2383, 0.4815, 0.7388], ["Se", "2a", 0.465, 0.011, 0.2227], ["Se", "2a", 0.5657, 0.1371, 0.0074], ["Se", "2a", 0.7492, 0.4728, 0.7423], ["Se", "2a", 0.7814, 0.3472, 0.4925]], "relaxed_in": "optB88-vdW", "starting_structure": "a measured one from the Crystallography Open Database", "before_relaxation": {"space_group": "Pc", "cell": {"a": 7.556, "b": 6.452, "c": 14.574, "beta": 121.23}, "sites": [["Ba", "2a", 0, 0.1407, 0], ["Al", "2a", 0.0733, 0.3463, 0.3164], ["Al", "2a", 0.3305, 0.1349, 0.8208], ["Al", "2a", 0.5577, 0.3379, 0.304], ["Al", "2a", 0.5623, 0.4901, 0.0431], ["Se", "2a", 0.0007, 0.0005, 0.2641], ["Se", "2a", 0.236, 0.3924, 0.5004], ["Se", "2a", 0.2373, 0.4784, 0.7371], ["Se", "2a", 0.472, 0.0114, 0.2268], ["Se", "2a", 0.5533, 0.1367, 0.0043], ["Se", "2a", 0.7458, 0.474, 0.7389], ["Se", "2a", 0.775, 0.353, 0.4914]]}}, "values": {"volume_Å3_per_atom": 26.67, "density_g_per_cm3": 4.14, "formation_energy_eV_per_atom": -1.193, "band_gap_eV": 2.46, "least_direct_gap_eV": 2.49, "magnetic_order": "none"}, "measured": ["Measured at 93 K: a = 7.556 Å, b = 6.452 Å, c = 14.574 Å and β = 121.23° (Mei et al., Dalton Transactions, 2011; COD 7015593). The relaxed volume is 5.3% larger. In the measured cell, the relaxed fractional coordinates put every atom within 0.09 Å of its measured place."], "notes_on_the_results": {"notes": ["Relaxed BaAl₄Se₇: space group Pc, 24 atoms in the primitive cell, 26.67 Å³ per atom, 4.14 g/cm³", "Neighbours: Ba has 11 Se at 3.40 to 4.17 Å [1 more Se at 4.30 Å]. Al1, Al2, Al3 and Al4 have 4 Se at 2.36 to 2.50 Å [AlSe₄ tetrahedron, angles 98 to 126°]. Se1, Se2 and Se4 have 2 Al at 2.36 to 2.40 Å (99 to 102° apart) and 2 Ba (1 at 3.50 to 3.53 and 1 at 4.01 to 4.17 Å). Se3 and Se6 have 3 Al at 2.44 to 2.50 Å and 1 Ba at 3.88 to 3.89 Å. Se5 has 2 Al at 2.38 and 2.39 Å (101° apart) and 1 Ba at 3.40 Å. Se7 has 2 Al at 2.38 and 2.41 Å (101° apart) and 2 Ba at 3.64 and 3.69 Å. The shortest Al–Al distance is 3.63 Å.", "Formation energy: −1.193 eV per atom, from bcc Ba (space group Im-3m), fcc Al (space group Fm-3m) and trigonal Se (space group P3_121).", "Magnetism: no moments survive from a start with parallel spins.", "Band gap (optB88-vdW): 2.46 eV, indirect, from the zone-boundary point k = (0, 0.5, 0) to Γ. The least direct gap is 2.49 eV, at the zone-boundary point k = (0, 0.5, 0). Here k is in the reciprocal axes of the conventional cell."]}, "run_times": {"this_calculation": ["The learned potential PET-MAD, first guess at the structure, which DFT may not use (24 atoms): 9 s on 4 vCPUs (AMD EPYC).", "VASP, optB88-vdW single point, 2 runs (24 atoms): 1.8 min (8 k-points, spin-polarised, light settings) and 2.0 min (36 k-points) on 32 vCPUs (AMD EPYC).", "The learned potential PET-OMat, finite-difference Hessian to precondition DFT's relaxation (24 atoms): 15 s on 4 vCPUs (AMD EPYC).", "VASP, optB88-vdW relaxation (24 atoms, 8 k-points, 4 steps): 3.0 min on 32 vCPUs (Intel Xeon).", "VASP, optB88-vdW single point with band energies (24 atoms, 18 k-points, bands at 89 k-points): 5.8 min on 32 vCPUs (AMD EPYC).", "Together these used 6.7 vCPU-hours."]}}